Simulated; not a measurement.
{"property": "capture of carriers at a defect's level", "host": "Hf₀.₅Zr₀.₅O₂ in hafnia's polar orthorhombic form, with Hf and Zr in alternate (001) planes", "formula": "HfZrO4", "space_group": "Pc", "defect": "Ta on a site of Hf", "symbol": "Ta_Hf", "level": "(+1/0)", "series": ["Capture at the levels of Ta_Hf in Hf₀.₅Zr₀.₅O₂ in hafnia's polar orthorhombic form, with Hf and Zr in alternate (001) planes", "Capture at the (+1/0) level of Ta_Hf in Hf₀.₅Zr₀.₅O₂ in hafnia's polar orthorhombic form, with Hf and Zr in alternate (001) planes, alone and with a neighbouring defect", "Capture at the (+1/0) level of defects on a site of Hf in Hf₀.₅Zr₀.₅O₂ in hafnia's polar orthorhombic form, with Hf and Zr in alternate (001) planes", "Capture at the (+1/0) level of Ta on a cation's site, in several hosts"], "method": "Every value is calculated by DFT, and not measured, in our plane-wave PAW DFT code. Each is under its method's name: the screened hybrid HSE06; DD-r²SCAN, which is r²SCAN with a share of 1/ε∞ = 0.205 of unscreened exact exchange; the middle-range hybrid HISS; or plain r²SCAN, whose gap is too narrow. The cell has 144 sites, on r²SCAN's lattice, with one mean-value k-point and smooth cutoffs centred on 510 eV (HSE06 and HISS) and 540 eV (DD-r²SCAN and r²SCAN). Each charge's start came from a search of many sites, shapes and spins in r²SCAN and HSE06, on an earlier build. HSE06 relaxed those starts. To find two states that a downhill path joins, one charge's structure is then given the other charge and relaxed. Each method relaxed both states at those spins, and followed each along the line through the minima, with closed shells kept unpolarised. Lower electronic states were searched for at both minima's structures, and not at the other points. The points take a looser SCF tolerance than the default, which moved a test's energy by under 0.2 meV. Where the carrier leaves its orbital on the defect, the difference of the two curves is extended as a straight line. Levels have Kumagai and Oba's correction (Phys. Rev. B 89, 195205), and count from that method's own band edges. The ions beyond the cell are added, as a second vibration that a point charge displaces, to the relaxation energies, Huang–Rhys factors, light, barriers and cross-sections. Cross-sections follow Alkauskas, Yan and Van de Walle (Phys. Rev. B 90, 075202), on each method's anharmonic curves. All take HSE06's electron–phonon coupling with the bands within 26 meV of the edge, uncorrected for the cell's charge, and a point charge's Sommerfeld factor at HSE06's harmonic mean mass. That analysis is by our own code. There is no spin–orbit coupling, dispersion term, vibrational entropy or narrowing of the gap by vibrations.", "lab_check": {"result": "This kind missed most of the marks that were set before it was compared with measurements. Only its levels passed. The figures are HSE06's, mostly for Si, Ge and GaN, and no gate oxide or silicon nitride was checked.", "levels": "Passed in HSE06 and DD-r²SCAN, and missed in the other two. 55 of 57 were found, and missed by 0.13 eV on average (10% of the gap), and by up to 0.67. DD-r²SCAN's missed by 0.13, HISS's by 0.18 and r²SCAN's by 0.28. Differences within a host missed by 0.14 eV, which is 90% of their mean size, though those over 0.2 eV had the right sign in 93% of pairs. The only three in oxides (Ga₂O₃ and ZnO) were all about 0.4 eV too shallow (34 to 71% of their depth). HSE06's gaps of GaN and AlN are 8% too narrow, and the other hybrids' 5 to 16% too wide. Oxides' gaps may be further off.", "relaxation_energies": "Missed. 20 were too large by 0.17 eV on average (53% of the measured mean), as an offset and not a factor, and the other hybrids' were larger still. In GaN about 0.07 eV of that comes from how the measured ones are defined. Changes within a host were good to 28%, and those over 0.1 eV had the right sign in 96% of pairs. Ten phonon energies were 37% too low, largely as they leave out the ions beyond the cell.", "light": "Missed. All 16 energies were too low, by 0.45 eV on average (17%; DD-r²SCAN's missed by 12% and HISS's by 11%) and by up to 1.3 in ZnO, though changes over 0.2 eV within a host all had the right sign. Ten widths in GaN were within 11% on average, but their order was unreliable.", "cross_sections": "Missed badly. 30 of 44 got a value. The 16 that release under three times their relaxation energy were off by a median factor of 10, and by up to 10⁵. The other 14 were off by a median factor of about 6,000, and by up to 10¹⁰ or more, nearly all too low, as were all 7 at attractive centres.", "barriers": "Missed. The cross-sections' own had a value for only 11, which missed by 0.02 eV on average, or as much as their size. Of the 16 classical barriers on the curves, 8 were under 0.1 eV, and the rest were 0.12 to 2.3 eV. So a high barrier or a small cross-section here doesn't show that the real capture is slow."}, "known_error": "A random sample, of 69 levels of 25 defects, was repeated in HSE06 in a cell about twice as large, at one k-point. In gaps over 2 eV the levels moved by 0.3% of the gap on average, the relaxation energies by 1.5% of their mean and the barriers by 5% of theirs. In narrower gaps those were 1.3%, 7% and 27%, the last mostly in a few cases. Cross-sections typically moved under twofold, but at worst by over 10⁵ (in Ge). By the later, fuller set of those repeats, about one in nine distances between the minima, and one in seven Huang–Rhys factors, moved by 10% or more. Searching 26 crossings in all coordinates changed their barriers by about 20% of their mean, and lowered 5 by over 0.1 eV. In a small cell, VASP's HSE06 repeated 172 sums of the two relaxation energies to 0.3% of their mean in the wider gaps, and to 0.5% in the narrower. In one more it ended in another electronic state, and was 55% higher. A barrier that rests on an extended curve is rough. Searching 61 defects again, with three times the random moves, found a lower state at 7 of their 183 stable charges (4%).", "definitions": "Q is the mass-weighted distance along the straight line from the higher charge's minimum (x = 0) to the lower's (x = 1). A charge's relaxation energy is its energy at the other's structure above its own minimum. Its phonon energy is from the cell's curvature along Q about that minimum, and its Huang–Rhys factor counts the phonons in its relaxation. A barrier on the curves is the least classical energy at which the two states meet, with the carrier at its band's edge. Tunnelling or a crossing off the line can make a real activation energy far lower, and a repulsive centre's field adds to it. Marcus's is (released − λ)²/4λ, for the mean relaxation energy λ, where the two are within twofold. A capture is inverted if it releases more than the final charge's relaxation energy. Light's energies are vertical ones, between the level and that band's edge. They're given where they lie in the gap and both charges keep the carrier on the defect, and don't show that it glows. A width is at half height, for a Gaussian. It takes one vibration along the line for all those in the cell, and so is narrower than they would give wherever soft and stiff ones both take part. A cross-section is for direct capture by many phonons alone, into one final structure, and is the coefficient over √(3kT/m), with the density-of-states mass. It leaves out capture through excited or hydrogen-like states, other vibrations, Auger capture and light, so a real one can be far larger. The carrier is taken to be in its band, though many oxides trap holes by themselves. A host's atom between the sites, with an empty site beside it, has sometimes just swung aside by about 1 Å, with its bonds whole. A small v is a vacancy.", "notes_with_values_in_HSE06_unless_they_name_another_method": ["In this host HSE06 traps a hole with no defect, about 0.35 eV from its band's edge. So a defect binds one only by as much as its level is deeper than that.", "Some of these results are doubtful; see the notes after them."], "band_gap_eV": {"HSE06": 5.62, "DD-r²SCAN": 6.33, "HISS": 6.49, "r²SCAN": 4.47}, "level_above_valence_band_eV": {"HSE06": 4.66, "DD-r²SCAN": 4.99, "HISS": 5.17, "r²SCAN": 3.94}, "distance_between_the_minima_u½Å": {"HSE06": 1.55, "DD-r²SCAN": 1.58, "HISS": 1.55, "r²SCAN": 1.46}, "longest_move_of_an_atom_Å": {"HSE06": 0.11, "DD-r²SCAN": 0.11, "HISS": 0.12, "r²SCAN": 0.1}, "part_of_each_relaxation_energy_from_ions_beyond_the_cell_eV": 0.29, "states": [{"charge": 1, "net_spin_μB": 0, "structure_in_HSE06": "One Ta lies on a 7-fold site of Hf, with 7 O at 1.92 to 2.21 Å.", "relaxation_energy_eV": {"HSE06": 0.93, "DD-r²SCAN": 0.98, "HISS": 1.03, "r²SCAN": 0.81}, "phonon_energy_meV": {"HSE06": 48, "DD-r²SCAN": 49, "HISS": 52, "r²SCAN": 46}, "Huang_Rhys_factor": {"HSE06": 17.0, "DD-r²SCAN": 18.0, "HISS": 18.0, "r²SCAN": 15.0}}, {"charge": 0, "net_spin_μB": 1, "structure_in_HSE06": "One Ta lies on a 7-fold site of Hf, with 7 O at 2.04 to 2.27 Å.", "relaxation_is_a_rough_one_from_an_extended_curve_in": "r²SCAN", "relaxation_energy_eV": {"HSE06": 0.84, "DD-r²SCAN": 0.91, "HISS": 0.99, "r²SCAN": 0.68}, "phonon_energy_meV": {"HSE06": 46, "DD-r²SCAN": 47, "HISS": 50, "r²SCAN": 42}, "Huang_Rhys_factor": {"HSE06": 16.0, "DD-r²SCAN": 17.0, "HISS": 17.0, "r²SCAN": 13.0}}], "electron_capture": {"reaction": "Ta_Hf(+1) + e⁻ → Ta_Hf(0)", "centre": "attractive", "energy_released_eV": {"HSE06": 0.96, "DD-r²SCAN": 1.34, "HISS": 1.33, "r²SCAN": 0.53}, "barrier_rests_on_an_extended_curve_in": "HSE06, DD-r²SCAN and r²SCAN", "barrier_on_the_curves_eV": {"HSE06": 0.01, "DD-r²SCAN": 0.05, "HISS": 0.04, "r²SCAN": 0.01}, "Marcus's_barrier_eV": {"HSE06": 0.0, "DD-r²SCAN": 0.04, "HISS": 0.03, "r²SCAN": 0.02}, "emitted_light_eV": {"HSE06": 0.12, "DD-r²SCAN": 0.44, "HISS": 0.34}, "absorbed_light_that_frees_the_carrier_eV": {"HSE06": 1.89, "DD-r²SCAN": 2.32, "HISS": 2.36, "r²SCAN": 1.34}, "doubts_on_the_cross_section": "A value over 2.4e-14 cm² passes what s-wave scattering allows at 300 K, so it only shows that the capture is very fast.", "direct_multiphonon_cross_section_at_300_K_cm²": {"HSE06": 2.5e-13, "DD-r²SCAN": 8.9e-14, "HISS": 1.2e-13, "r²SCAN": 1.9e-13}, "its_range_among_the_hybrids_in_decades": 0.4, "in_HSE06": {"coupling_eV_per_u½Å": 0.062, "coupling_taken_at": "Ta_Hf(0)", "Sommerfeld_factor_at_300_K": 9.2, "coefficient_at_300_K_cm³_per_s": 2.2e-06, "cross_section_cm²": {"150 K": 5.2e-13, "450 K": 1.6e-13}, "its_activation_energy_near_300_K_eV": -0.03}}, "hole_capture": {"reaction": "Ta_Hf(0) + h⁺ → Ta_Hf(+1)", "centre": "neutral", "energy_released_eV": {"HSE06": 4.66, "DD-r²SCAN": 4.99, "HISS": 5.17, "r²SCAN": 3.94}, "barrier_on_the_curves_eV": {"HSE06": "over 2.5", "DD-r²SCAN": "over 2.5", "HISS": "over 2.5", "r²SCAN": "over 2.5"}, "Marcus's_barrier_eV": {"HSE06": "over 2.5", "DD-r²SCAN": "over 2.5", "HISS": "over 2.5", "r²SCAN": "over 2.5"}, "emitted_light_eV": {"HSE06": 3.73, "DD-r²SCAN": 4.01, "HISS": 4.14, "r²SCAN": 3.13}, "its_width_at_0_K_eV": {"HSE06": 0.55, "DD-r²SCAN": 0.56, "HISS": 0.58, "r²SCAN": 0.52}, "absorbed_light_that_frees_the_carrier_eV": {"HSE06": 5.5, "DD-r²SCAN": 5.89, "HISS": 6.15}, "doubts_on_the_cross_section": "In HSE06 the capture releases over three times its relaxation energy, where one vibration gives far too little, and other routes usually take over.", "direct_multiphonon_cross_section_at_300_K_cm²": {"HSE06": "under 1e-24", "DD-r²SCAN": "under 1e-24", "HISS": "under 1e-24", "r²SCAN": "under 1e-24"}, "in_HSE06": {"coupling_eV_per_u½Å": 0.012, "coupling_taken_at": "Ta_Hf(+1)", "Sommerfeld_factor_at_300_K": 1.0}}, "agreement_between_methods": {"the_level_lies": {"in the gap's upper half": "HSE06, DD-r²SCAN, HISS and r²SCAN"}, "the_lower_barrier_on_the_curves_is": {"the electron's": "HSE06, DD-r²SCAN, HISS and r²SCAN"}, "the_electron's_capture_is": {"inverted": "HSE06, DD-r²SCAN and HISS", "not inverted": "r²SCAN"}, "the_hole's_capture_is": {"inverted": "HSE06, DD-r²SCAN, HISS and r²SCAN"}, "range_of_λ_among_the_hybrids_as_percent_of_its_mean": 13}, "atoms_in_HSE06": {"orbital_that_takes_the_carrier": "By Löwdin's projections at x = 0.5 and one k-point, which can make like atoms differ, it has 68% on Ta1 (mostly d), and 2% on the half of the atoms that is furthest from the defect.", "bonds_and_near_distances_that_change_most_Å_from_+1_to_0": ["Zr1–O1 2.264 → 2.136", "O1–Ta1 1.917 → 2.036", "O4–Zr2 2.364 → 2.251", "O4–Ta1 2.037 → 2.122", "Hf1–O1 2.234 → 2.153", "O2–Ta1 2.023 → 2.090"], "columns": "atom | place at x = 0, in Å from the defect's middle | move to x = 1, in Å | moments at x = 0 and 1, in μB | Bader charges likewise", "nearest_atoms": ["Ta1 | 0.00 0.00 0.00 | 0.02 0.00 0.03 | 0.00 0.71 | 3.11 2.70", "O1 | -0.86 -1.58 -0.67 | -0.05 -0.07 -0.07 | 0.00 0.03 | -1.32 -1.36", "O2 | 0.96 1.29 -1.22 | 0.06 0.02 -0.02 | 0.00 0.02 | -1.35 -1.37", "O3 | 0.48 -0.98 1.72 | 0.01 0.01 0.04 | 0.00 0.01 | -1.34 -1.35", "O4 | -1.31 0.96 1.23 | -0.08 0.00 0.06 | 0.00 0.03 | -1.36 -1.37", "O5 | 1.69 -0.98 -0.66 | 0.01 -0.05 -0.07 | 0.00 0.02 | -1.35 -1.36", "O6 | 1.25 1.32 1.24 | -0.02 0.06 0.04 | 0.00 0.02 | -1.37 -1.38", "O7 | -1.57 0.95 -1.23 | -0.01 0.03 -0.01 | 0.00 0.01 | -1.37 -1.38", "Zr1 | -0.32 -2.70 -2.55 | -0.01 0.03 0.04 | 0.00 0.02 | 2.75 2.74", "Hf1 | -2.67 -2.70 0.04 | 0.03 0.01 -0.02 | 0.00 0.01 | 2.79 2.78", "Zr2 | -2.98 -0.03 2.57 | 0.01 0.02 -0.01 | 0.00 0.01 | 2.75 2.74"]}, "curves_in_HSE06": {"columns": "x | Q in u½Å | the cell's energy in eV above its own minimum, of Ta_Hf(+1) | of Ta_Hf(0). Brackets mark a point that the curve leaves out, as one charge's electrons are changing their state there or before it, and a dash one that wasn't obtained.", "points": ["-1.88 | -2.91 | 2.616 | –", "-1.40 | -2.18 | 1.413 | –", "-0.93 | -1.45 | 0.610 | –", "-0.46 | -0.72 | 0.145 | (0.973)", "0.00 | 0.00 | 0.000 | 0.558", "0.25 | 0.39 | 0.041 | 0.327", "0.50 | 0.78 | 0.163 | 0.148", "0.75 | 1.16 | 0.364 | 0.038", "1.00 | 1.55 | 0.642 | 0.000", "1.48 | 2.31 | 1.397 | 0.144", "1.99 | 3.09 | 2.477 | 0.605", "2.49 | 3.87 | 3.884 | 1.406", "3.02 | 4.69 | 5.684 | 2.609"]}, "host_crystal": {"primitive_cell_Å": ["0.0000 5.0511 0.0000", "-0.0077 0.0000 5.0781", "5.2654 0.0000 -0.0080"], "supercell_matrix": [[-2, 1, -1], [1, -2, -1], [-1, -2, 1]], "nearest_image_Å": 12.5, "means_over_directions_in_r²SCAN": {"optical_permittivity": 4.88, "static_permittivity": 23.6, "mean_longitudinal_optical_phonon_meV": 83}, "masses_of_one_band_and_valley_in_HSE06": {"electron": {"density_of_states": 1.8, "harmonic_mean": 1.8}, "hole": {"density_of_states": 2.5, "harmonic_mean": 1.7}}}, "notes_on_the_results": {"notes_with_values_in_HSE06_unless_they_name_another_method": ["In DD-r²SCAN the carrier changes its orbital on the defect between the minima. The curves keep to one orbital, so barriers beyond that change are less sure."]}, "run_times": ["HSE06 relaxation and search for lower electronic states in our DFT code, 3 runs (144 atoms): 27 to 41 s each on one H100.", "HSE06 in our DFT code: both charges' relaxations, the points of both curves, and the searches for lower electronic states (144 atoms): 238 s on one H100.", "HSE06 relaxation of the perfect supercell, and band edges in the primitive cell, in our DFT code (144 atoms): 24 s on one H200.", "HSE06 electron–phonon couplings with the band edges in our DFT code (144 atoms): 165 s on one H100.", "DD-r²SCAN in our DFT code: both charges' relaxations, the points of both curves, and the searches for lower electronic states (144 atoms): 291 s on one H100.", "DD-r²SCAN relaxation of the perfect supercell, and band edges in the primitive cell, in our DFT code (144 atoms): 24 s on one H200.", "HISS in our DFT code: both charges' relaxations, the points of both curves, and the searches for lower electronic states (144 atoms): 316 s on one H100.", "HISS relaxation of the perfect supercell, and band edges in the primitive cell, in our DFT code (144 atoms): 34 s on one H200.", "r²SCAN in our DFT code: both charges' relaxations, the points of both curves, and the searches for lower electronic states (144 atoms): 1,026 s on 32 vCPUs (AMD EPYC 9755).", "r²SCAN relaxation of the perfect supercell, and band edges in the primitive cell, in our DFT code (144 atoms): 17 s on 32 vCPUs (AMD EPYC)."]}